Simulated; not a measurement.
{"formula": "Ga2O3", "space_group": "C2/m", "property": "relaxed structure and ground state", "method": {"name": "r²SCAN", "program": "dft", "in_general": "The crystal is relaxed with density functional theory in a plane-wave PAW code, using r²SCAN, a meta-GGA functional, with spin. DFT starts from a learned potential's guess (PET-MAD or PET-OMat) where that lies near the starting structure, and from the starting structure too where the guess goes far. A few collinear magnetic orders are tried wherever a moment survives, and the relaxation keeps the starting symmetry unless such an order lowers it. All this is at 0 K, for perfectly ordered crystals, without zero-point energy, spin–orbit coupling, a Hubbard U or long-range dispersion forces."}, "structure": {"cell": {"a": 12.257, "b": 3.039, "c": 5.808, "beta": 103.8}, "sites": [["Ga", "4i", 0.0905, 0, 0.2948], ["Ga", "4i", 0.3413, 0, 0.1855], ["O", "4i", 0.1642, 0, 0.6091], ["O", "4i", 0.1733, 0, 0.0635], ["O", "4i", 0.4963, 0, 0.7562]], "relaxed_in": "r²SCAN", "starting_structure": "a measured one from the Crystallography Open Database", "before_relaxation": {"space_group": "C2/m", "cell": {"a": 12.214, "b": 3.037, "c": 5.798, "beta": 103.83}, "sites": [["Ga", "4i", 0.0905, 0, 0.2946], ["Ga", "4i", 0.3413, 0, 0.186], ["O", "4i", 0.1645, 0, 0.6098], ["O", "4i", 0.1733, 0, 0.0632], ["O", "4i", 0.4959, 0, 0.7566]]}}, "values": {"volume_Å3_per_atom": 10.5, "density_g_per_cm3": 5.93, "formation_energy_eV_per_atom": -2.087, "cohesive_energy_eV_per_atom": 4.93, "band_gap_eV": 3.02, "least_direct_gap_eV": 3.05, "magnetic_order": "none"}, "measured": ["Measured at 273 K: a = 12.214 Å, b = 3.037 Å, c = 5.798 Å and β = 103.83° (Åhman et al., Acta Crystallographica C, 1996; COD 2004987). The relaxed volume is 0.6% larger. In the measured cell, the relaxed fractional coordinates put every atom within 0.01 Å of its measured place."], "notes_on_the_results": {"notes": ["Relaxed Ga₂O₃: space group C2/m, 10 atoms in the primitive cell, 10.50 Å³ per atom, 5.93 g/cm³", "Neighbours: Ga1 has 4 O (1 at 1.83, 2 at 1.84 and 1 at 1.87 Å) [GaO₄ tetrahedron, angles 106 to 120°]. Ga2 has 6 O (3 at 1.94, 1 at 2.01 and 2 at 2.08 Å) [GaO₆ octahedron, angles 81 to 103°]. O1 has 3 Ga (1 at 1.83 and 2 at 1.94 Å). O2 has 4 Ga (1 at 1.87, 1 at 2.01 and 2 at 2.08 Å). O3 has 3 Ga (2 at 1.84 and 1 at 1.94 Å). The shortest Ga–Ga distance is 3.04 Å.", "Formation energy: −2.087 eV per atom, from α-Ga (space group Cmce) and O₂ molecules.", "Magnetism: no moments survive from a start with parallel spins.", "Band gap (r²SCAN): 3.02 eV, indirect, from a point near k = (1, 0.1, −0.5) to Γ. The least direct gap is 3.05 eV, at Γ. Here k is in the reciprocal axes of the conventional cell."]}, "run_times": {"this_calculation": ["r²SCAN single point, 2 runs (10 atoms): 10 s (405 k-points) and 13 s (96 k-points, spin-polarised) on 4 vCPUs (Intel Xeon).", "r²SCAN relaxation (10 atoms, 96 k-points, 6 steps): 18 s on 4 vCPUs (Intel Xeon).", "r²SCAN single point with band energies, 3 runs (10 atoms, 96 k-points): from 5 s (bands at 34 k-points) to 12 s (bands at 179 k-points) on 4 vCPUs (AMD EPYC), summing to 22 s.", "Together these used 4.2 vCPU-minutes."]}}